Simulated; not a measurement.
{"defect": "a dangling bond on C, backed by three Si", "passivant": "As in place of the C", "place": "0.9 Å into the 4H-SiC from interface 2, the C face, (000-1), of 4H-SiC under SiO₂", "stack": "SiO₂ on the polar faces of 4H-SiC", "series": ["one dangling bond's passivants (at H187, a dangling bond on C, backed by three Si) in a stack of SiO₂ on the polar faces of 4H-SiC, by the passivant", "As in place of the C on the dangling bonds in a stack of SiO₂ on the polar faces of 4H-SiC"], "model": "The clean cell has 282 atoms and is 11.1 × 11.1 Å in the plane. It repeats 15 Å of 4H-SiC and 11 Å of amorphous SiO₂, with no vacuum. In the plane the 4H-SiC has r²SCAN's lattice constant (a = 3.078 Å). The film is one small, fully bonded network of about 2.2 g/cm³, which stands in for the glass. Interface 1 has 11 Si–O bonds to the film, with one C adatom on three Si. Interface 2 has eight C–Si and three C–O bonds to the film. The cell is one of 48 networks that were annealed by switching bonds under a model of springs, with eight H atoms on chosen sorts of site. The learned potential PET-MAD relaxed the lowest, and r²SCAN chose among eight for a low energy, a clean gap, a small field in the channel and a usual density. The cell was aged until 47 anneals and pushes with PET-MAD proposed nothing that r²SCAN put 0.01 eV lower. r²SCAN then relaxed its atoms and its period. A real interface has many local structures, and this is only one.", "method": "Plane-wave PAW DFT in our DFT code, with waves that fade out about a cutoff of 510 eV and end at 561, the one k-point (¼, ¼, ¼) and 0.01 eV of Gaussian smearing. The meta-GGA r²SCAN and the screened hybrid HSE06 each relaxed all the atoms, at a fixed lattice. The learned potential PET-MAD, which knows no charge, relaxed 12 starts of the bare defect and 17 with the passivant, and proposed their forms. Rough neutral single points, and then the relaxed states' orbitals, suggested which charges could be stable with the Fermi level between about -1.6 and 4.7 eV on HSE06's scale below. No charge past ±4 was tried, nor past ±2 in a cell that differs from the clean one only by an O atom or an added H. r²SCAN relaxed the likeliest forms, and any that were built by rule, with the charge +1, 0 or −1 when bare and +4, +3, +2, +1, 0 or −2 with the passivant. HSE06 relaxed the lowest of them, and further starts. Each charge's lowest state was then solved again with a free spin and a search for lower electronic states. A charge counts only if it stays at the defect, and its periodic images are removed by this study's own solution of Komsa and Pasquarello's model for layered dielectrics. The single points are only of the charges that HSE06 holds. So small a cell can't show a shallow level. A layer's band edges are calculated apart, in the same functional on a k-mesh, and lined up by the potential at its inner atoms. They are the bulk material's, and lack a thin layer's confinement, though a monolayer's are those of the lone sheet. A crystal's have r²SCAN's shift from spin–orbit coupling, which nothing else has, and a glass's lie in the tails of its bands. No energy has vibrations or temperature.", "known_errors": "Against 10 measured activation energies of H₂'s reaction with dangling bonds and of the H's loss, with zero-point terms, HSE06 was 0.35 eV off on average (16% of their size). That missed our marks, but beat predicting no change between like cases. The others' mean misses were: HISS 0.36 eV (17%), r²SCAN 0.39 eV (18%). At the Si and Ge of a channel, its barriers counted from H₂ in the gas were on average 0.33 eV too low (21%), and its energies to free an H atom 0.48 eV too high (18%). Some of the measured barriers count from H₂ dissolved in the oxide, which could move that first error by 0.1 eV (6%) either way. Those are all in Si, SiGe, SiC or SiO₂, and no other material's, passivant's or step's energy was checked. r²SCAN's anharmonic X–H stretches were on average 2.6% from 12 measured ones, some of them on free surfaces. That failed our check, as it did no better between like cases than predicting no change. Against 10 measured levels of dangling bonds at Si and SiC under SiO₂, HSE06 was 0.58 eV off on average (28% of the gap). That failed our check, as it did no better between like cases than predicting no change. On Si its +1/0 levels were on average 0.31 eV too low (28%), and its 0/−1 levels 0.13 eV too high (12%). On SiC those of a C adatom over a second-layer C, which may not be the measured centre, were 2.01 eV too high (62%). On the hollow site, which was tried afterwards, its +1/0 level was 0.43 eV too low (13%), and its 0/−1 level 0.92 eV too high (28%). Against 46 measured levels of main-group defects in bulk crystals, placed in the middle of such stacks' channels, HSE06 gave a value for 43, and was 0.13 eV off on average (7% of the gap). That missed our marks, but beat predicting no change between like cases. Against 24 measured levels of transition metals placed likewise, HSE06 was 0.18 eV off on average (13% of the gap). That passed our check. Against 9 measured levels in insulators, which are less surely assigned, HSE06 gave a value for 7, and was 0.54 eV off on average (8% of the insulator's calculated gap), mostly too low. That missed our marks, but beat predicting no change between like cases. Against 36 measured valence offsets at insulators, HSE06 was 0.73 eV off on average (36% of their size), mostly too low. That missed our marks, but beat predicting no change between like cases. HSE06's isotropic hyperfine couplings were a median of 22% from 9 measured ones. That missed our marks, but beat predicting no change between like cases. This stack's HSE06 barrier for holes from 4H-SiC into amorphous SiO₂, at its (0001) face, is 0.64 eV (23%) under the median of 4 laboratories' measurements, which span 1.1 eV. This stack's HSE06 barrier for electrons from the valence edge of 4H-SiC into amorphous SiO₂, at its (0001) face, is 0.72 eV (12%) under one laboratory's measurement. A 4×4 k-mesh moved r²SCAN's formation energies of seven defects by up to 0.03 eV (about 1%) in a stack on Si that is 12 Å wide, and a Si vacancy's by 0.18 eV (about 5%) in one of 11 Å. The search for forms had one round unless the method says two, and it can miss a lower one, above all in a glass. After one round, a harder search put some charge over 0.1 eV lower in r²SCAN in 18 of 70 random defects, by 0.55 eV on average (19% of those formation energies) and up to 1.3. After two, a third round did so in 8 of 50 others, by 0.47 eV on average (23% of those formation energies) and up to 1.0. A state with fewer than two unpaired electrons had our DFT code's light search for lower electronic states, and its standard one lowered none of 180 such states. In 139 defects, VASP's r²SCAN levels on the same structures differed by 0.02 eV on average (0.8% of the first layer's HSE06 gap). In 73 cases drawn at random, a wider search from another seed found a passivated form over 0.1 eV lower in r²SCAN for 21, by up to 3.44 eV (74% of its binding energy). In 69 cases, VASP's r²SCAN binding energy on the same structures differed by 0.03 eV on average (0.5%).", "notes": ["Bare: At a level outside the gap of 4H-SiC, one of the two charges would in time give its carrier to those bands. It stays at the defect here, since this thin cell's gap is wider or its own atoms hold it."], "conventions": "Edges, levels and orbitals count from each functional's own valence edge of 4H-SiC, where that layer comes nearest to the bare defect. A built-in field makes that edge vary with depth, which moves any energy that changes the charge. A binding energy is what it takes to remove the passivant, and a reaction energy is negative where passivation gives energy off. A solid element has its r²SCAN structure, with rVV10 for As, a dense k-mesh, and no spin unless it's Cr, Mn, Fe, Co or Ni. An energy at an edge or at mid-gap has the Fermi level there in 4H-SiC, and each defect in its lowest held charge. Atoms keep their numbers in the clean stack, added ones follow those, and z runs across the layers. Each near atom is at its periodic image nearest the defect, so a bond may cross the cell's edge. An IAO charge is an atom's charge in our DFT code's intrinsic atomic orbitals.", "band_edges_eV": {"HSE06": {"4H-SiC": {"valence": 0.0, "conduction": 3.13}, "amorphous SiO₂": {"valence": -2.36, "conduction": 5.11}}, "HISS": {"4H-SiC": {"valence": 0.0, "conduction": 3.67}, "amorphous SiO₂": {"valence": -2.67, "conduction": 5.87}}, "TASK": {"4H-SiC": {"valence": 0.0, "conduction": 2.96}, "amorphous SiO₂": {"valence": -2.12, "conduction": 6.38}}, "r²SCAN": {"4H-SiC": {"valence": 0.0, "conduction": 2.6}, "amorphous SiO₂": {"valence": -1.92, "conduction": 4.44}}, "G₀W₀ from HSE06, in the bulk crystal, on HSE06's scale, with no like correction to the defect's levels": {"known_error": "G₀W₀'s edges aren't shown to be better than the hybrids'. It has no vertex terms or vibrations, its gap of Si is 1.41 eV, or 26% over the 1.12 measured at room temperature, and a start from r²SCAN made seven crystals' gaps 6 to 15% narrower.", "4H-SiC": {"valence": -0.68, "conduction": 3.01}}}, "reaction_energy_at_mid-gap_eV": {"exchanging atoms with grey As and graphite": {"HSE06": -0.49, "HISS": -0.49, "r²SCAN": -0.34}}, "effect on the gap of 4H-SiC": {"bare, it has a deep level in the gap; with the passivant, it has a deep level in the gap": ["HSE06", "HISS"], "bare, it has a deep level in the gap; with the passivant, it is neutral across the gap": ["TASK", "r²SCAN"]}, "lowest_held_charges_as_the_Fermi_level_rises_through_that_gap": {"bare": {"HSE06": ["0", "−1"], "HISS": ["0", "−1"], "TASK": ["0", "−1"], "r²SCAN": ["0", "−1"]}, "passivated": {"HSE06": ["+1", "0"], "HISS": ["+1", "0"], "TASK": ["0"], "r²SCAN": ["0"]}}, "charge_transition_levels_eV": {"bare": {"+1/0": {"HSE06": -0.14, "HISS": -0.1, "TASK": -0.33}, "0/−1": {"HSE06": 1.84, "HISS": 2.27, "TASK": 1.44, "r²SCAN": 1.45}}, "passivated": {"+1/0": {"HSE06": 0.06, "HISS": 0.11, "TASK": -0.07}}}, "agreement_of_the_functionals": {"all_give_the_reaction_with_the_elements_one_sign": true}, "bare_at_mid-gap_in_HSE06": [{"charge": "0", "net_spin_moment_mu_B": 1, "atoms": [{"atom": "C2", "bonds_angstrom": {"Si17": 1.838, "Si19": 1.848, "Si16": 1.849}, "bond_angles_degrees": [112.6, 116.1, 116.9], "iao_charge": -0.82, "iao_charge_in_the_clean_stack": -0.99}], "largest_move_of_a_host_atom_angstrom": {"within 5 Å": 0.16, "beyond": 0.01}, "hirshfeld_spins": {"C2": 0.61}, "hyperfine_couplings_MHz": [{"atom": "C2", "isotope": "C-13", "isotropic": 101.1, "principal_values": [35.8, 35.9, 231.6]}, {"atom": "Si19", "isotope": "Si-29", "isotropic": 34.0, "principal_values": [32.8, 33.3, 36.1]}, {"atom": "C34", "isotope": "C-13", "isotropic": 24.8, "principal_values": [20.0, 20.2, 34.2]}, {"atom": "Si16", "isotope": "Si-29", "isotropic": 31.7, "principal_values": [30.5, 31.2, 33.4]}], "localised_orbitals": [{"eV": 2.3, "spin": "down", "filling": 0.0, "share_on_the_near_atoms": 0.88, "largest_shares": {"C2": 0.56}}], "included_correction_for_periodic_images_eV": 0.0}], "passivated_in_HSE06": [{"charge": "+1", "net_spin_moment_mu_B": 1, "atoms": [{"atom": "As283", "bonds_angstrom": {"Si19": 2.291, "Si17": 2.312, "Si16": 2.343}, "bond_angles_degrees": [87.8, 92.4, 94.8], "iao_charge": -0.09}], "new_bonds_angstrom": {"Si16–As283": 2.34, "Si17–As283": 2.31, "Si19–As283": 2.29}, "largest_move_of_a_host_atom_angstrom": {"within 5 Å": 0.17, "beyond": 0.07}, "hirshfeld_spins": {"As283": 0.2, "C3": 0.16, "Si17": 0.07, "O256": 0.06}, "hyperfine_couplings_MHz": [{"atom": "As283", "isotope": "As-75", "isotropic": 22.4, "principal_values": [-67.8, -65.7, 200.7]}, {"atom": "C3", "isotope": "C-13", "isotropic": 20.4, "principal_values": [-2.5, -1.0, 64.6]}, {"atom": "Si17", "isotope": "Si-29", "isotropic": 36.8, "principal_values": [12.5, 47.3, 50.6]}, {"atom": "O256", "isotope": "O-17", "isotropic": -5.1, "principal_values": [-25.6, 4.9, 5.4]}], "localised_orbitals": [{"eV": 0.16, "spin": "down", "filling": 0.0, "share_on_the_near_atoms": 0.64, "largest_shares": {"As283": 0.18, "C3": 0.15, "Si17": 0.08, "O256": 0.05}}], "included_correction_for_periodic_images_eV": 0.08}, {"charge": "0", "net_spin_moment_mu_B": 0, "atoms": [{"atom": "As283", "bonds_angstrom": {"Si17": 2.259, "Si19": 2.277, "Si16": 2.299}, "bond_angles_degrees": [90.0, 92.7, 94.3], "iao_charge": -0.2}], "new_bonds_angstrom": {"Si16–As283": 2.3, "Si17–As283": 2.26, "Si19–As283": 2.28}, "largest_move_of_a_host_atom_angstrom": {"within 5 Å": 0.17, "beyond": 0.11}, "included_correction_for_periodic_images_eV": 0.0, "near_atoms_angstrom": {"As283": [0.0, 0.0, 0.0], "Si17": [-1.34, 1.24, 1.33], "Si19": [1.9, 0.51, 1.15], "Si16": [-0.42, -1.85, 1.3], "O266": [1.7, -1.57, -1.72], "O256": [-1.18, 2.71, -0.73], "C3": [-0.91, 2.94, 0.67], "C13": [-3.0, 0.64, 0.75], "O246": [-2.46, -1.04, -1.73], "Si206": [0.9, -2.84, -1.15], "C11": [0.91, -2.99, 0.7], "C7": [2.24, 2.26, 0.45], "C1": [-2.13, -2.34, 0.71], "C5": [3.14, -0.81, 0.58], "O251": [-0.61, -2.86, -1.71], "Si198": [-2.09, -2.51, -1.16], "Si213": [3.1, -0.86, -1.31]}}], "charges_tried_and_not_held_with_the_passivant": {"HSE06": {"+2": "a hole lay in the stack's own filled states, wholly or in part"}, "r²SCAN": {"+4": "a hole lay in the stack's own filled states, wholly or in part", "+3": "a hole lay in the stack's own filled states, wholly or in part", "+2": "a hole lay in the stack's own filled states, wholly or in part", "+1": "a hole lay in the stack's own filled states, wholly or in part", "−2": "an electron lay in the stack's own empty states, wholly or in part"}}, "run_times": ["r²SCAN relaxation in our DFT code, 4 runs (281 to 282 atoms): 48 to 709 s each on 16 vCPUs (AMD EPYC, Intel Xeon).", "search of the defect's forms with the learned potential PET-MAD, 2 runs (281 atoms): 244 to 285 s each on 16 vCPUs (Intel Xeon).", "r²SCAN single point with a search for lower states in our DFT code, 4 runs (281 to 282 atoms): 93 to 405 s each on 16 vCPUs (AMD EPYC).", "r²SCAN rough single points on the proposed forms in our DFT code, 3 runs (281 atoms): 41 to 185 s each on 16 vCPUs (AMD EPYC, Intel Xeon, Intel Xeon 6975P-C).", "HSE06 relaxation in our DFT code, 4 runs (281 to 282 atoms): 199 to 907 s each on 16 vCPUs (AMD EPYC, AMD EPYC 9755).", "HSE06 single point with a search for lower states in our DFT code (282 atoms): 29 s on one H200.", "HSE06 single point with a search for lower states in our DFT code, 3 runs (281 atoms): 420 to 914 s each on 32 vCPUs (AMD EPYC, Intel Xeon).", "HISS single point with a search for lower states in our DFT code, 3 runs (281 atoms): 651 to 713 s each on 32 vCPUs (AMD EPYC, Intel Xeon).", "HISS single point with a search for lower states in our DFT code (282 atoms): 53 s on one H200.", "TASK single point with a search for lower states in our DFT code, 4 runs (281 to 282 atoms): 84 to 667 s each on 16 vCPUs (AMD EPYC, Intel Xeon 6975P-C).", "r²SCAN relaxation in our DFT code, 16 runs (281 atoms): 10 to 29 s each on one H100.", "r²SCAN single point with a search for lower states in our DFT code (281 atoms): 14 s on one H100.", "HSE06 relaxation in our DFT code, 3 runs (281 atoms): 15 to 37 s each on one H100.", "HSE06 single point with a search for lower states in our DFT code, 2 runs (281 atoms): 38 to 49 s each on one H100.", "HISS single point with a search for lower states in our DFT code, 2 runs (281 atoms): 46 to 56 s each on one H100.", "TASK single point with a search for lower states in our DFT code, 2 runs (281 atoms): 13 to 16 s each on one H100."]}